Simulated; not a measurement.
{"formula": "C6H16CdN2O11", "space_group": "C2/c", "property": "orbital make-up of the electronic states", "method": {"name": "r²SCAN+rVV10, with Löwdin's projections of the states", "program": "our DFT code", "known_error": "In our tests on 61 crystals, our DFT code and VASP agreed within 0.05 eV on a centre and 1 point on a share nine times in ten, but another choice of orbitals often changes a share by 10 to 60% of itself, and typically moves a centre by 0.1 eV, or by 0.3 for an early metal's d and 0.7 for a metal's p."}, "notes": ["Our DFT code projects the states on free atoms' orbitals, made orthogonal by Löwdin's method, and our own script averages over energy, so counts and shares are approximate.", "A shell's centre is the mean energy of the middle 80% of its filled states, over all its element's atoms, and its marks are the means around their 10% and 90% points. Its count includes its share of the bonds, so a formally empty shell has one too.", "What a shell has below the lowest energy that is counted, as in the 2s bands of N, O and F, is left out, so its count can be short.", "In our tests against measurement (in arXiv:1505.05245 and arXiv:2007.11150), r²SCAN put the d states of Zn and Cd 1.6 to 3.2 eV too high.", "Energies are from the valence-band top, and states are counted down to −12 eV, or −17 for Cd 4d. A shell may have gaps between its marks, so its centre is a mean and needn't be a level. Weight in a distant band can pull a mark far out, and the centre too.", "The shares of the highest filled and the lowest empty state are means over any states that are degenerate with them. Those within 0.3 eV can differ, since a flatter band nearby can outweigh that state.", "The rest of the states lies in shells that aren't named, such as most elements' outer s, or in no orbital, as between the atoms. Most metals' empty p shells aren't projected on, so their neighbours' counts and shares take in part of that weight.", "The remaining notes are on the crystal's structure and ground state.", "The gap in r²SCAN+rVV10 is typically 20 to 30% too narrow, by our tests."], "values": {"filled_shells": {"N 2p": {"electrons_per_atom": 3.6, "centre_eV": -4.89, "lower_mark_eV": -9.1, "upper_mark_eV": -0.3}, "H 1s": {"electrons_per_atom": 0.4, "centre_eV": -6.26, "lower_mark_eV": -8.5, "upper_mark_eV": -2.9}, "Cd 4d": {"electrons_per_atom": 10.0, "centre_eV": -5.73, "lower_mark_eV": -6.6, "upper_mark_eV": -3.6}, "C 2p": {"electrons_per_atom": 2.2, "centre_eV": -5.35, "lower_mark_eV": -8.9, "upper_mark_eV": -2.3}, "O 2p": {"electrons_per_atom": 4.9, "centre_eV": -3.21, "lower_mark_eV": -7.3, "upper_mark_eV": -0.4}}, "shares_within_0.3_eV_of_the_valence_band_top_percent": {"O 2p": 70, "N 2p": 16, "C 2p": 7, "H 1s": 2, "Cd 4d": 1, "the rest": 4}, "shares_within_0.3_eV_of_the_conduction_band_bottom_percent": {"C 2p": 44, "O 2p": 27, "N 2p": 22, "H 1s": 2, "the rest": 5}, "shares_of_the_highest_filled_state_percent": {"O 2p": 82, "N 2p": 7, "C 2p": 6, "H 1s": 1, "the rest": 4}, "shares_of_the_lowest_empty_state_percent": {"C 2p": 43, "O 2p": 28, "N 2p": 21, "H 1s": 3, "the rest": 5}}, "structure": {"cell": {"a": 6.875, "b": 7.855, "c": 22.905, "beta": 94.4}, "sites": [["N", "8f", 0.1652, 0.1065, 0.4438], ["H", "8f", 0.0207, 0.1157, 0.4501], ["H", "8f", 0.0803, 0.0487, 0.2268], ["H", "8f", 0.0988, 0.0729, 0.8795], ["H", "8f", 0.1415, 0.4262, 0.9327], ["H", "8f", 0.1522, 0.3026, 0.1875], ["H", "8f", 0.169, 0.403, 0.0829], ["H", "8f", 0.2287, 0.1418, 0.1516], ["H", "8f", 0.2329, 0.428, 0.3942], ["Cd", "4e", 0, 0.6966, 0.25], ["C", "8f", 0.183, 0.4076, 0.6505], ["C", "8f", 0.2045, 0.3072, 0.5221], ["C", "8f", 0.2258, -0.0032, 0.3986], ["O", "4e", 0, 0.9746, 0.25], ["O", "8f", 0.0256, 0.314, 0.5247], ["O", "8f", 0.0929, 0.5008, 0.6852], ["O", "8f", 0.1974, 0.2504, 0.656], ["O", "8f", 0.2109, 0.1862, 0.1914], ["O", "8f", 0.2446, 0.0399, 0.0878]], "relaxed_in": "r²SCAN+rVV10", "starting_structure": "a measured one from the Crystallography Open Database"}, "ground_state": {"method": "r²SCAN+rVV10", "program": "our DFT code", "energy_above_hull_meV_per_atom": 83, "magnetic_order": "none"}, "notes_on_the_results": {"notes": ["The remaining notes are on the crystal's structure and ground state.", "Its volume ends 7% smaller than in the measured structure from which it began. The calculation leaves out thermal and zero-point expansion."]}, "run_times": {"this_property": ["Our DFT code, r²SCAN+rVV10 single point with density of states (72 atoms, 75 k-points, 363-point k-mesh for the density of states): 2.0 min on 16 vCPUs (AMD EPYC)."]}}